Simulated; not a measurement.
{"formula": "SrCa2Zn", "space_group": "Pnma", "property": "magnetic ground state among collinear orders", "method": {"name": "r²SCAN", "program": "dft", "known_error": "On metals with no moment on V to Ni or in an f shell in our tests, it told rightly whether a magnet has a net moment or is an antiferromagnet in 4 of 7, gave moments to 7 of 18 that have no magnetic order, and made weak magnets' moments several times too large. Its competing phases and elements may have used any of our builds. Put on one zero, their energies agreed within 0.13 meV per atom in nine of ten, but about one magnetic run in fifty ended in another state."}, "notes": ["The moments are spins alone, and a site's is that within a sphere whose radius is about 0.4 of its atom's shortest bond."], "caution": "Some of these results are doubtful; see the notes after them.", "values": {"magnetic_order": "antiferromagnetic", "kind_of_order_is_decided_in_this_method": false, "net_moment_μB_per_formula_unit": 0.0, "site_moments_μB": {"Zn": [0.13, -0.13]}}, "structure": {"cell": {"a": 8.222, "b": 10.552, "c": 6.869}, "sites": [["Sr", "4c", 0.032, 0.25, 0.1307], ["Ca", "8d", 0.1723, 0.0636, 0.6575], ["Zn", "4c", 0.3845, 0.25, 0.9179]], "relaxed_in": "r²SCAN", "starting_structure": "a calculated one from the Alexandria database"}, "ground_state": {"method": "r²SCAN", "program": "dft", "energy_above_hull_meV_per_atom": 23}, "notes_on_the_results": {"notes": ["The magnetic order is undecided, since the lowest states are too close to rank with confidence. The values are for one of them. Spins are opposed in all of the Zn–Zn pairs at 4.71 Å and in half at 5.72 Å. The spins form (011) layers 1.9 to 3.8 Å apart, two up and two down. DFT often gives a metal weak moments that the real one lacks, so this one's may not be real.", "This is the lowest state found from 19 collinear starts. With the two compared states relaxed and with the full k-points, this state lies 1.7 meV per Zn below the state whose large Zn spins are parallel.", "In its magnetic order, a distortion strains the crystal by up to 0.6% and shifts atoms by up to 0.04 Å, which is averaged out in the structure that is given."]}}